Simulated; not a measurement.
{"formula": "GaAl2P3", "space_group": "Cc", "property": "point defect", "of": {"defect": "interstitial H"}, "method": {"name": "DD-RSH-CAM supercell at one k-point, with the atoms held where r²SCAN left them after a search in PBEsol, and corrected for its size", "program": "VASP 6.6.1, with our DFT code for the band gap and the permittivities, and pydefect 0.10.1 for the correction", "known_error": "Hydrogen's levels were 0.13 eV from measured ones on average in eight semiconductors."}, "notes": ["Charges from +1 to −1 were calculated, in a supercell of 48 atoms whose images lie 10.2 Å apart. There, at one mean-value k-point, away from Γ, VASP relaxed eleven defect structures with PBEsol, and then, with r²SCAN, the best at each charge that the defect held. A relaxation stops, often at its first step in the second functional, once it is predicted to gain under 4 meV more in the first or 8 meV in the second, and that gain is counted. One that runs out of steps may have up to 50 meV left. The size correction (after Kumagai and Oba) uses a static permittivity of 10.1.", "Only its likeliest places were calculated, so a lower one may have been missed. Only the nearest neighbours are listed, so longer bonds may be left out.", "The remaining notes are on the crystal's structure and ground state.", "The gap in r²SCAN is typically 20 to 30% too narrow, by our tests."], "structure": {"cell": {"a": 6.702, "b": 11.606, "c": 6.701, "beta": 109.48}, "sites": [["Ga", "4a", 0, 0.083, 0], ["Al", "4a", 0.0002, 0.2499, 0.5001], ["Al", "4a", 0.4996, 0.0834, 0.5], ["P", "4a", 0.3749, 0.4168, 0.1252], ["P", "4a", 0.3752, 0.2503, 0.6251], ["P", "4a", 0.3749, 0.0834, 0.125]], "relaxed_in": "r²SCAN", "starting_structure": "a calculated one from the Alexandria database"}, "values": {"host_band_gap_eV": 2.44, "stable_charges": [1, -1], "transition_levels": [{"charges": "+1/-1", "above_valence_band_eV": 1.4, "below_conduction_band_eV": 1.04}]}, "ground_state": {"method": "r²SCAN", "program": "our DFT code", "energy_above_hull_meV_per_atom": 3, "magnetic_order": "none"}, "notes_on_the_results": {"notes": ["VASP then ran DD-RSH-CAM on three of the defect's structures and on the perfect cell, with the atoms held. Those are the states that were stable in r²SCAN or might become so, and the hybrid hasn't tested any other charge. The valence-band top is the perfect cell's highest level, moved by r²SCAN's step from its k-point to the true top, and the gap of 2.4 eV is DD-RSH-CAM's by our DFT code. DD-RSH-CAM's share of exact exchange falls from 100% at short range to 13% at long range, which is the inverse of the crystal's electronic permittivity, and is half way between at 0.4 Å.", "As the Fermi level rises through the gap, the defect's charge goes from +1 to −1. (+1/−1) lies 1.40 eV above the valence-band top and 1.04 eV below the conduction-band bottom. It takes more than one electron at once (negative U), and there the charge 0 lies 0.65 eV higher.", "Counting from the valence-band top, the study from r²SCAN's energies, in HSE06's gap of 2.3 eV, has (+1/−1) at 1.28 eV. That puts (+1/−1) 1.01 eV below HSE06's conduction-band bottom.", "At a charge of +1, it has 1 P at 1.40 Å. At a charge of −1, it has 3 Al at 1.86 to 2.18 Å."]}, "run_times": {"this_property": ["Our DFT code, r²SCAN DFPT permittivity and Born charges with their ground state (12 atoms, 4×4×4 k-mesh, 6×6×6 k-mesh for the density and further k-points of its own for the field's response): 3.5 min on 4 vCPUs (Intel Xeon 6975P-C).", "Our DFT code, RPA@r²SCAN dielectric matrix at one q-point with its ground state (12 atoms, 3 k-points, 1,025 empty bands, 150 eV screening cutoff): 34 s on 16 vCPUs (AMD EPYC).", "Our DFT code, DD-RSH-CAM single point (12 atoms, 36 k-points): 63 s on 16 vCPUs (AMD EPYC).", "Our DFT code, DD-RSH-CAM's screened stand-in single point with band energies (12 atoms, 36 k-points, bands at 2 k-points): 1.9 min on 16 vCPUs (AMD EPYC).", "Our DFT code, r²SCAN single point (12 atoms, 36 k-points): 8 s on 4 vCPUs (AMD EPYC).", "Our DFT code, HSE06 single point with band energies (12 atoms, 36 k-points, bands at 2 k-points): 63 s on 16 vCPUs (AMD EPYC).", "Our DFT code, r²SCAN single point with band energies (12 atoms, 84 k-points, bands at 4 k-points): 11 s on 4 vCPUs (AMD EPYC).", "Our DFT code, r²SCAN DFPT Γ-point phonons, permittivity and Born charges with their ground state (12 atoms, 4×4×4 k-mesh, 6×6×6 k-mesh for the density and further k-points of its own for the field's response): 83 s on 16 vCPUs (AMD EPYC).", "pydefect, finite-size charge corrections, 13 runs: 2 to 3 s each on 4 vCPUs, summing to 28 s.", "Its runs, timed or not, include those on the perfect crystal, and the semilocal search for the defect's structures."]}}